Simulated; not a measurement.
{"formula": "Ti3FeCu2Al3", "space_group": "P-62m", "property": "optical response and colour of a metal", "method": {"name": "r²SCAN", "program": "dft", "known_error": "In our tests on 21 metals, its reflectance near 633 nm missed the measured one by 4 percentage points in the median, but by 19 to 28 in copper, TiN and AuAl₂, and in an earlier test by 38 in VN."}, "notes": ["The spectrum is that of independent particles, without local fields or spin–orbit coupling. The free electrons' damping isn't calculated, but taken as 0.1 eV. The transitions between bands are smeared by 0.1 eV, and their lifetimes, which would smooth peaks and dips, are left out.", "A reflectance is a flat surface's at normal incidence, and the colour is that of its mirror reflection in daylight. They and ε are means over polarisations. The film is free-standing and has that mean ε, and the sunlight is AM1.5G. The sphere is far smaller than the wavelength, and a value for a range is a mean over photon energy.", "r²SCAN puts the filled d bands of Cu too high, so any transitions from them begin too low, in a true metal by some tenths of an eV.", "The lowest plasmon is taken as the first energy at which ε₁ rises through zero with an ε₂ under 2, or under 5 if that zero is sharp. The strongest peak of energy loss can lie far higher. Over 8 eV ε₁ often grazes zero, so the plasmon can be many eV wide, and another zero could have counted. Its energy hasn't been tested against measurement.", "The remaining notes are on the crystal's structure and ground state.", "r²SCAN puts the magnetic metals Cr, Fe and Co too low in energy beside many of their compounds, so one that has been made can seem unstable, most of all where that element is among its competing phases."], "values": {"unscreened_plasma_energy_of_free_electrons_eV": 2.77, "least_unscreened_plasma_energy_over_polarisations_eV": 2.46, "polarisation_of_plasmon_and_onset": "along c", "lowest_plasmon_eV": 16.11, "interband_onset_eV": null, "reflectance_percent": {"450 nm": 53, "550 nm": 52, "633 nm": 60, "650 nm": 60}, "permittivity_at_633_nm": {"ε1": -3.1, "ε2": 25}, "interband_ε2": {"0.5 eV": 41, "0.75 eV": 37, "1 eV": 36, "1.25 eV": 37, "1.5 eV": 39, "2 eV": 23, "3 eV": 14, "5 eV": 11}, "plasmonic_quality_−ε1/ε2_at_633_nm": 0.12, "colour_CIELAB": {"L*": 78, "a*": 4, "b*": 2, "C*": 5}, "sunlight_absorbed_by_an_opaque_piece_percent": 43, "daylight_through_a_10_nm_film_percent": 22, "width_of_hyperbolic_range_eV": 0.0, "absorption_of_a_small_sphere_in_water_um2_per_um3": {"400 to 700 nm": 14, "700 to 1350 nm": 3.4}, "mean_interband_ε2_from_800_to_2500_nm": 37}, "structure": {"cell": {"a": 7.155, "c": 2.923}, "sites": [["Ti", "3f", 0.2635, 0, 0], ["Fe", "1b", 0, 0, 0.5], ["Cu", "2c", "1/3", "2/3", 0], ["Al", "3g", 0.6097, 0, 0.5]], "relaxed_in": "r²SCAN", "starting_structure": "a calculated one from the Alexandria database"}, "ground_state": {"method": "r²SCAN", "program": "dft", "energy_above_hull_meV_per_atom": 104, "magnetic_order": "none"}, "notes_on_the_results": {"notes": ["The free electrons' plasma energy is 2.77 eV (2.5 across c and 3.3 along c). The plasmon is given for light polarised along c, where the crystal conducts best. That polarisation's ε₁ first rises through zero at 0.50 eV, but with an ε₂ of 48 that is too damped to count as a plasmon. The lowest zero that is sharp, or has little loss, is the plasmon at 16.11 eV.", "Up to 8 eV, the mean ε₂ of the transitions between bands has a local peak of 18 at 3.6 eV. For light polarised along c, the ε₂ of the transitions between bands is already over 1 at 0.3 eV, the lowest energy that is looked at, so no onset is given. A clear window, in which it stays under 1 just above the plasmon, is looked for only where the plasmon lies under 5 eV.", "At 633 nm, depending on the polarisation, it reflects 60% across c and 58% along c, a contrast of 3 points by the unrounded values.", "The absorption of a small sphere of it in water has no strong, clear peak between 0.5 and 5 eV, but rises to 46 μm² per μm³ by 5 eV. The sphere's plasmon needs ε₁ near −3.5 and a small ε₂.", "From 2.09 eV to 2.46 eV, ε₁ is negative for one polarisation and positive for another, and that is the widest of several such stretches. But to count as hyperbolic it has to be larger in size than ε₂ in both, and no such range is 0.05 eV wide. Within that stretch it comes nearest at 2.17 eV, where ε is −1.6 + 20i across c and 1.6 + 19i along c."]}, "run_times": {"this_property": ["r²SCAN single point with independent-particle optics (9 atoms, 540 k-points, 112 bands, k·p interpolation between the k-points): 78 s on 4 vCPUs (AMD EPYC)."]}}